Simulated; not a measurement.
{"formula": "Ba3Lu4O9", "space_group": "R3", "property": "Seebeck coefficient against doping and temperature", "of": {"carriers": "holes"}, "method": {"name": "Boltzmann equation at a constant relaxation time, on r²SCAN's bands with spin–orbit coupling", "program": "The DFT code and BoltzTraP2 26.3.1", "known_error": "In our only tests with gaps over 1 eV in r²SCAN, on three oxides and TiCoSb, whose gaps reach 2.2 eV, it fell short of all 14 measured coefficients, typically by a third. Our checks add no k-points between the lines that a note describes, so a value can occasionally be off by several times what they show, above all where many bands cross near an edge, as in a supercell."}, "notes": ["r²SCAN puts lutetium's filled 4f level too high, which may make the holes too heavy. In our tests on 66 wide-gap oxides of Lu, their conductivity mass in r²SCAN was typically 1.5 times that on HSE06's bands, and in 20 it was over twice that.", "Each mass is that of one parabolic band with as many holes and the same conductivity or Seebeck coefficient.", "The values without an axis are for grains of all orientations side by side.", "While one sign of carrier conducts, the coefficient depends on how the relaxation time changes with energy, and not on its length. The second set of values has scattering in proportion to the density of states, which in doped crystals missed measurements by more, nearly always falling short, and sometimes had the wrong sign.", "Doping only moves the Fermi level in the static crystal's bands, which is crude at 10²¹ per cm³. Phonon drag and polarons are left out, and whether the crystal can be so doped or so heated isn't calculated.", "The remaining notes are on the crystal's structure and ground state.", "The gap in r²SCAN is typically 20 to 30% too narrow, by our tests."], "caution": "Some of these results are doubtful; see the notes after them.", "values": {"net_doping_per_cm3": [1e+18, 1e+19, 1e+20, 1e+21], "seebeck_coefficient_microvolt_per_K": {"300 K": [715, 517, 324, 151], "600 K": [801, 603, 405, 210], "900 K": [838, 639, 441, 243]}, "seebeck_coefficient_with_scattering_by_density_of_states_microvolt_per_K": {"300 K": [603, 405, 213, 63], "600 K": [728, 529, 332, 148], "900 K": [787, 589, 391, 198]}, "seebeck_coefficient_by_axis_microvolt_per_K": {"a": {"300 K": [741, 543, 349, 170], "600 K": [814, 615, 417, 220], "900 K": [844, 645, 447, 248]}, "c": {"300 K": [693, 495, 302, 131], "600 K": [787, 588, 391, 198], "900 K": [830, 632, 434, 237]}}, "conductivity_over_relaxation_time_1e18_per_ohm_m_s": {"300 K": [0.0053, 0.052, 0.51, 4.1], "600 K": [0.003, 0.03, 0.29, 2.6], "900 K": [0.0021, 0.02, 0.2, 1.9]}, "conductivity_over_relaxation_time_by_axis_1e18_per_ohm_m_s": {"a": {"300 K": [0.0036, 0.036, 0.35, 3.2], "600 K": [0.0024, 0.024, 0.23, 2.2], "900 K": [0.0017, 0.017, 0.17, 1.6]}, "c": {"300 K": [0.0086, 0.085, 0.81, 6.0], "600 K": [0.0042, 0.041, 0.41, 3.6], "900 K": [0.0027, 0.027, 0.27, 2.5]}}, "fermi_level_below_the_valence_band_top_eV": {"300 K": [-0.15, -0.09, -0.03, 0.04], "600 K": [-0.37, -0.25, -0.13, -0.01], "900 K": [-0.62, -0.44, -0.26, -0.07]}, "conductivity_mass_in_electron_masses": {"300 K": [5.4, 5.4, 5.6, 6.9], "600 K": [9.5, 9.5, 9.6, 11], "900 K": [14, 14, 14, 15]}, "seebeck_mass_in_electron_masses": {"300 K": [5.5, 5.6, 5.7, 6.2], "600 K": [5.4, 5.4, 5.4, 5.2], "900 K": [4.8, 4.8, 4.8, 4.6]}, "highest_power_factor_over_relaxation_time_1e10_W_per_m_K2_s": {"300 K": 9.4, "600 K": 12, "900 K": 11}, "doping_at_that_power_factor_per_cm3": {"300 K": 8e+20, "600 K": 1e+21, "900 K": 1e+21}, "seebeck_coefficient_at_that_power_factor_microvolt_per_K": {"300 K": 167, "600 K": 210, "900 K": 243}, "gap_of_these_bands_eV": 3.77}, "structure": {"cell": {"a": 5.999, "c": 24.866}, "sites": [["Ba", "3a", 0, 0, 0], ["Ba", "3a", 0, 0, 0.1617], ["Ba", "3a", 0, 0, 0.5829], ["Lu", "3a", 0, 0, 0.2987], ["Lu", "3a", 0, 0, 0.4233], ["Lu", "3a", 0, 0, 0.7373], ["Lu", "3a", 0, 0, 0.8623], ["O", "9b", 0.0009, 0.5412, 0.5808], ["O", "9b", 0.0137, 0.443, 0.0247], ["O", "9b", 0.1134, 0.7646, 0.4683]], "relaxed_in": "r²SCAN", "starting_structure": "a calculated one from the Materials Project"}, "ground_state": {"method": "r²SCAN", "program": "dft", "energy_above_hull_meV_per_atom": 0, "magnetic_order": "none"}, "notes_on_the_results": {"notes": ["The holes are so heavy that they may hop rather than move in bands, which the calculation assumes.", "The bands have a gap of 3.77 eV, against a gap of 3.95 eV without spin–orbit coupling.", "Within 0.3 eV of their top, the valence bands have maxima at Γ (one valley), at Γ (one valley, shared by 2 bands, 0.09 eV lower), at the zone-boundary point k = (0, 0.5, 1) (3 valleys, with one spin, 0.26 eV lower) and at a point near k = (0.53, −0.39, 1.04) (6 valleys, with one spin, 0.27 eV lower). Here k is in the reciprocal axes of the conventional cell. Valleys with a barrier of under 15 meV between them count as one. Where the coupling parts the spins, a valley that is named for a point may lie beside it. Where two bands cross, the interpolation can make the crossing look like a valley.", "The sums count the calculated bands' states within 1.2 eV of the band edges, with BoltzTraP2's limit on the Fermi function's argument (fd._FD_XMAX) set to 60. For the second set, our script finds the mean squared velocity at each energy in bins of 0.005 meV, on up to eight randomly shifted k-meshes.", "BoltzTraP2 interpolated the bands from 361 k-points that symmetry leaves distinct, and misses further points near the edges by about 1 meV. The crystal's lattice planes lie up to 8.3 Å apart, so each k-point near a band edge was put on a line of 16 across the zone, at right angles to those planes. As a check, the sums were repeated with lines of half as many, and with a Fourier series that is smoother from one line to the next, each time with other random shifts. That changes the given tables of Seebeck coefficients and conductivities by 2% or less, with a coefficient's size taken as at least 86 μV/K and at most 500.", "The highest power factor is sought among the dopings of 10¹⁷ to 10²¹ per cm³ that give the coefficient the carriers' own sign, and leave the Fermi level within 0.5 eV of the gap. At 600 and 900 K it is still rising at one of those limits."]}, "run_times": {"this_property": ["r²SCAN+SOC single point with band energies, 5 runs (16 atoms, 49 k-points): from 28 s (bands at 19 k-points) to 4.0 min (bands at 143 k-points) on 16 vCPUs, summing to 7.6 min.", "BoltzTraP2, band interpolation and Boltzmann transport, 3 runs (16 atoms, 48 bands): from 37 s to 51 s (both of those: 361 irreducible k-points) on 4 vCPUs (AMD EPYC), summing to 2.3 min.", "BoltzTraP2, band interpolation and search for valleys (16 atoms, 48 bands, 81 irreducible k-points): 4 s on 4 vCPUs (AMD EPYC).", "Together these used 2.2 vCPU-hours."]}}